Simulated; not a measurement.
{"formula": "BiSbTe3", "space_group": "P2/m", "property": "point defect", "of": {"defect": "Ti on Bi's site"}, "method": {"name": "DD-RSH-CAM supercell at one k-point, with the atoms relaxed from where r²SCAN+rVV10 left them after a search in PBEsol, and corrected for its size, with r²SCAN+rVV10's changes of energy in a larger supercell of 100 atoms", "program": "Our DFT code for the hybrid's energies, with VASP 6.6.1 for the search and the defect's orbitals, our DFT code for the band gap and the permittivities, and pydefect 0.10.1 for the correction", "known_error": "Only four levels of V to Ni in semiconductors were checked, which were 0.5 eV from measured ones on average and up to 1.2; those tests had no larger supercell and no relaxation in the hybrid. This method failed a later check on impurities in Ge, which was that check's only host with a gap under 1 eV. It missed 3 of 7 measured levels, and we allowed at most a fifth. With each missed one put at a band edge, it was off by 30% of the gap on average, and a guess of mid-gap by 38%. That leaves out 23 more, which it hadn't settled or hadn't been run for. This method failed a later check on 3d metals on a host atom's site, though it would have passed without the cases in Ge. It missed 4 of 13 measured levels, and we allowed at most a fifth. With each missed one put at a band edge, it was off by 27% of the gap on average, and a guess of mid-gap by 28%. That leaves out 32 more, which it hadn't settled or hadn't been run for. Of the 8 in hosts other than Ge it missed 1, and was off by 19%, against that guess's 23%. Those checks against measurement, and any on this hybrid's levels in the notes, took its energies from VASP, and weren't repeated with our DFT code's, which are used here."}, "notes": ["Those differ slightly, which adds to the error of any difference between the runs, and can by itself fail a check.", "Where Ti has a partly filled d or f shell, its levels are less sure, since its starting structures and spins come from semilocal functionals, and a hybrid too can misplace such a shell.", "Only the nearest neighbours are listed, so longer bonds may be left out.", "The remaining notes are on the crystal's structure and ground state.", "The ground state's two gaps alone don't show whether spin–orbit coupling has inverted the bands.", "Without spin–orbit coupling, the gap in r²SCAN+rVV10 of a compound of Pb, Bi or Po can be far wider than the real one, as it is in PbTe and Bi₂Te₃.", "With spin–orbit coupling a gap in r²SCAN+rVV10 is usually too narrow, unless the bands are inverted, so it needn't be nearer the real one than the gap without."], "caution": "Some of these results are doubtful; see the notes after them.", "values": {"host_band_gap_eV": 0.48, "stable_charges": [0], "transition_levels": []}, "structure": {"cell": {"a": 7.521, "b": 4.338, "c": 10.715, "beta": 103.49}, "sites": [["Bi", "2m", 0.3964, 0, 0.1946], ["Sb", "2n", 0.1015, 0.5, 0.8087], ["Te", "1a", 0, 0, 0], ["Te", "1e", 0.5, 0.5, 0], ["Te", "2m", 0.207, 0, 0.6467], ["Te", "2n", 0.2762, 0.5, 0.3593]], "relaxed_in": "r²SCAN+rVV10", "starting_structure": "an ordered model of a disordered alloy, made by putting other elements into a structure from the Materials Project or the Crystallography Open Database and relaxing it with the learned potential PET-OMat"}, "ground_state": {"method": "r²SCAN+rVV10", "program": "our DFT code", "energy_above_hull_meV_per_atom": 0, "magnetic_order": "none"}, "notes_on_the_results": {"notes": ["Charges from +1 to −1 were calculated, in a supercell of 50 atoms whose images lie 11.5 Å apart. There, at one mean-value k-point, away from Γ, VASP relaxed 17 defect structures with PBEsol, and then, with r²SCAN+rVV10, the best at each charge that the defect held. A relaxation stops, often at its first step in the second functional, once it is predicted to gain under 4 meV more in the first or 8 meV in the second, and that gain is counted. One that runs out of steps may have up to 50 meV left. The size correction (after Kumagai and Oba) uses a static permittivity of 23 to 154 by axis, from our DFT code's perturbation theory with r²SCAN. That functional gives this crystal a direct gap of only 0.49 eV, so the permittivity is a rough one, from a coarse k-mesh that avoids the points of high symmetry.", "VASP then relaxed the perfect cell and four of the defect's structures in DD-RSH-CAM, on the same lattice but without dispersion forces. The perfect cell's atoms moved by up to 0.01 Å, which gained 0.01 eV, and the defect's structures were given the same moves beforehand. The valence-band top is the perfect cell's highest level, moved by r²SCAN's step from its k-point to the true top, and the gap of 0.5 eV is DD-RSH-CAM's by our DFT code. These values leave out spin–orbit coupling, which narrows the ground state's gap by 0.37 eV. DD-RSH-CAM's share of exact exchange falls from 100% at short range to 3% at long range, which is the inverse of the crystal's electronic permittivity, and is half way between at 0.4 Å. Our DFT code then relaxed each of VASP's DD-RSH-CAM supercells further, with its own PAW files, starting from VASP's spins, and sought no other spin. The hybrid's structures, energies and forces, the potentials for its size corrections and the perfect cell's moves, gain and levels are all our DFT code's. VASP's runs give only the shapes and heights of the defect's orbitals, which decide whether a state counts, and the atoms' shares of the spin.", "With r²SCAN+rVV10, VASP also relaxed the states that are stable or nearly so in a larger supercell, of 100 atoms whose images lie 15.1 Å apart, and corrected them likewise. That changed their energies by +0.17 eV at +1, +0.11 eV at 0 and +0.06 eV at −1. DD-RSH-CAM wasn't run in that cell, and its energies at those charges are given the same changes.", "The defect is neutral at every Fermi level, with no level found in the gap. No positive state was found to be stable in the gap (though the crossing (+1/0) lies only 0.24 eV inside the valence band). No negative state was found to be stable in the gap.", "Counting from the valence-band top, the study from r²SCAN+rVV10's energies, in HSE06's gap of 0.6 eV, has (+1/0) at 0.30 eV. That puts (+1/0) 0.33 eV below HSE06's conduction-band bottom.", "At a charge of 0, with one unpaired electron and 84% of the atoms' spin on one Ti, it has 6 Te at 2.86 to 2.92 Å, where Bi had 6 Te at 3.06 to 3.23 Å, and lies 0.3 Å off the site.", "In DD-RSH-CAM some of the charge is in a band at a charge of −1, so that state is left out.", "These further numbers aren't settled. A state at a charge of −1 isn't counted, since some of the charge is in a band. If it is counted, then by DD-RSH-CAM's own states, at +1, 0 and −1, (0/−1) lies 0.02 eV below the conduction-band bottom. The energy of so spread an electron depends on the cell. At its one k-point, the perfect crystal's lowest empty level lies 0.28 eV above the conduction-band bottom, and the electron gains up to 0.06 eV by exchange with itself.", "The functionals r²SCAN+rVV10, HSE06 and DD-RSH-CAM disagree on whether this defect can turn positive (a donor level): in r²SCAN+rVV10 and HSE06 it is stable at a charge of +1 and 0; in DD-RSH-CAM at 0. A level counts here however deep it is, and needn't dope the crystal. The one level that can be compared is (+1/0): r²SCAN+rVV10 and HSE06 put it 48% and 9% of the way up their gaps, and differ by 39% of the gap. These results aren't independent: each hybrid starts from r²SCAN+rVV10's structures and spins and tries no other charge, and r²SCAN+rVV10 takes HSE06's band edges."]}, "run_times": {"this_property": ["Our DFT code, r²SCAN DFPT permittivity and Born charges with their ground state (10 atoms, 120 k-points, further k-points of its own for the field's response): 3.1 min on 16 vCPUs (AMD EPYC).", "Our DFT code, RPA@r²SCAN dielectric matrix at one q-point with its ground state (10 atoms, 2 k-points, 1,418 empty bands, 150 eV screening cutoff): 35 s on 16 vCPUs (AMD EPYC).", "Our DFT code, DD-RSH-CAM single point (10 atoms, 50 k-points): 3.5 min on 16 vCPUs (AMD EPYC).", "Our DFT code, DD-RSH-CAM's screened stand-in single point with band energies (10 atoms, 50 k-points, bands at 8 k-points): 4.7 min on 16 vCPUs (AMD EPYC).", "Our DFT code, r²SCAN single point, 2 runs (10 atoms): 9 s (30 k-points) and 19 s (120 k-points) on 4 vCPUs (AMD EPYC).", "Our DFT code, r²SCAN single point with band energies (10 atoms, 72 k-points, bands at 124 k-points): 15 s on 16 vCPUs (AMD EPYC).", "Our DFT code, r²SCAN single point with band energies, 3 runs (10 atoms): from 14 s (70 k-points, bands at 4 k-points) to 20 s (72 k-points, bands at 33 k-points) on 4 vCPUs (AMD EPYC), summing to 49 s.", "Our DFT code, HSE06 single point with band energies (10 atoms, 50 k-points, bands at 7 k-points): 4.8 min on 16 vCPUs (AMD EPYC).", "Our DFT code, r²SCAN DFPT permittivity and Born charges with their ground state (10 atoms, 30 k-points): 2.0 min on 16 vCPUs (AMD EPYC).", "Our DFT code, r²SCAN DFPT Γ-point phonons with their ground state (10 atoms, 30 k-points): 6.3 min on 16 vCPUs (AMD EPYC).", "pydefect, finite-size charge corrections, 29 runs: 2 to 5 s each on 4 vCPUs (AMD EPYC), summing to 83 s.", "pydefect, finite-size charge corrections, 2 runs: 3 to 4 s each on 16 vCPUs (AMD EPYC).", "Our DFT code, DD-RSH-CAM single point of a supercell (50 atoms, 1 k-point): 2.4 min on 16 vCPUs (Intel Xeon).", "Our DFT code, DD-RSH-CAM further relaxation of a supercell's atoms, 5 runs (50 atoms, 1 k-point): from 2.7 min (3 steps) to 11 min (spin-polarised, 4 steps) on 16 vCPUs (Intel Xeon), summing to 38 min.", "Its runs, timed or not, include those on the perfect crystal, and the semilocal search for the defect's structures."]}}